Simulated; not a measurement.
{"formula": "ScFe2Al4", "space_group": "I4/mmm", "property": "relaxed structure and formation energy", "method": {"name": "r²SCAN", "program": "dft", "known_error": "On magnetic metals in our tests, it missed measured formation enthalpies by 0.08 eV per atom and volumes by 2% on average. Its competing phases and elements may have used any of our builds. Put on one zero, their energies agreed within 0.13 meV per atom in nine of ten, but about one magnetic run in fifty ended in another state."}, "notes": ["A learned potential took the relaxation's first steps, and DFT finished it. No distortion of lower symmetry was looked for, except any that an order of spins or orbitals brings, so the crystal may be unstable against one.", "The hull is built from a list of measured and predicted phases of these elements, in the same method. Most of those were relaxed by a learned potential and then loosely by DFT, which in a few left the potential's cell as it was.", "In our tests the cohesive energies of 22 transition metals missed by 0.4 eV per atom on average, and a compound carries its elements' errors in proportion.", "The states at the Fermi level are averaged over about 0.1 eV.", "The formation energy is relative to hcp Sc (ferromagnetic in r²SCAN, unlike the real metal; the moments lower that metal by about 40 meV per Sc atom), ferromagnetic bcc Fe and fcc Al.", "Our list of phases has no other structure of this formula, so none was compared.", "r²SCAN puts the magnetic metals Cr, Fe and Co too low in energy beside many of their compounds, so one that has been made can seem unstable, most of all where that element is among its competing phases. In our tests, the formation energies of CoSb, Co₂P, Zr₂Co, HfCo₂, FeGe, FeSi and Cr₃Si lay about 0.1 to 0.2 eV per atom above measured ones, but those of Pt's alloys with Cr or Fe (CrPt₃, FePt, FePt₃ and Fe₃Pt) lay about as far below.", "r²SCAN can give a metal moments that are too large, or that the real one lacks, and can choose the wrong order."], "caution": "Some of these results are doubtful; see the notes after them.", "values": {"formation_energy_eV_per_atom": -0.312, "energy_above_hull_meV_per_atom": 88, "cohesive_energy_eV_per_atom": 4.27, "band_gap_eV": 0.0, "states_at_fermi_level_per_eV_per_atom": 0.53, "unenhanced_sommerfeld_coefficient_mJ_per_K2_per_mol_of_atoms": 1.26, "density_g_per_cm3": 4.22, "volume_Å3_per_atom": 14.87, "magnetic_order": "ferrimagnetic", "kind_of_order_is_decided_in_this_method": false, "net_moment_μB_per_formula_unit": 0.84, "dimensions_of_bonding": 3, "is_polar": false, "nearest_neighbours_Å": {"Fe–Fe": 2.51, "Al–Al": 2.58, "Sc–Al": 2.74}, "neighbours": {"Sc": "12 Al (4 at 2.74 and 8 at 3.10 Å)", "Fe": "2 Fe at 2.51 Å and 8 Al at 2.64 Å", "Al": "4 Al (2 at 2.58 and 2 at 2.67 Å), 4 Fe at 2.64 Å and 3 Sc (1 at 2.74 and 2 at 3.10 Å)"}, "shortest_distances_of_other_pairs_Å": {"Sc–Fe": 3.46}, "lowest_mixture_of_other_formulas": [{"formula": "ScFe6Al6", "space_group": "Immm", "share_of_atoms": 0.371, "formation_energy_eV_per_atom": -0.339, "structure_is_from": "the Materials Project"}, {"formula": "ScFe4Al8", "space_group": "I4/mmm", "share_of_atoms": 0.371, "formation_energy_eV_per_atom": -0.369, "structure_is_from": "the Materials Project"}, {"formula": "ScAl2", "space_group": "Fd-3m", "share_of_atoms": 0.257, "formation_energy_eV_per_atom": -0.53, "structure_is_from": "the Materials Project"}], "energy_above_that_mixture_meV_per_atom": 88}, "structure": {"cell": {"a": 6.446, "c": 5.011}, "sites": [["Sc", "2a", 0, 0, 0], ["Fe", "4d", 0, 0.5, 0.25], ["Al", "8h", 0.3002, 0.3002, 0]], "relaxed_in": "r²SCAN", "before_relaxation": {"source": "a calculated one from the Alexandria database", "space_group": "I4/mmm", "cell": {"a": 6.409, "c": 5.025}, "sites": [["Sc", "2a", 0, 0, 0], ["Fe", "4d", 0, 0.5, 0.25], ["Al", "8h", 0.2997, 0.2997, 0]]}}, "notes_on_the_results": {"notes": ["The magnetic order is undecided, since the lowest states are too close to rank with confidence.", "In its magnetic order, a distortion shifts atoms by up to 0.03 Å, which is averaged out in the structure that is given."]}, "run_times": {"relaxation_and_ground_state": ["The learned potential PET-OMat, first guess at the structure, which DFT may not use (7 atoms): 7 s on 4 vCPUs (AMD EPYC).", "r²SCAN single point, 11 runs: from 7 s (7 atoms, 8×8×8 k-mesh, light settings) to 48 s (14 atoms, 256 k-points, spin-polarised, light settings) on 4 vCPUs (Intel Xeon), summing to 3.9 min.", "r²SCAN single point, 10 runs (spin-polarised): from 8 s (14 atoms, 256 k-points, light settings) to 38 s (14 atoms, 432 k-points) on 16 vCPUs, summing to 3.0 min.", "r²SCAN relaxation, 6 runs (spin-polarised): from 11 s (14 atoms, 180 k-points, 5 steps) to 49 s (14 atoms, 180 k-points, 12 steps) on 16 vCPUs (Intel Xeon), summing to 2.6 min.", "r²SCAN single point with band energies (14 atoms, 432 k-points, bands at 208 k-points, spin-polarised): 35 s on 16 vCPUs (Intel Xeon).", "Together these used 1.9 vCPU-hours."]}}